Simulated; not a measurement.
{"step": "Mo((CH3)3CN)2(N(CH3)2)* → Mo((CH3)3CN)2* + N(CH3)2*", "face": "Mo(321)", "about": "Part of a network of reactions for the thermal atomic layer deposition of Mo on itself. The slab was cut from the crystal at rev-vdW-DF2's lattice (a = 3.149 Å), and is 8.2 Å thick, with its lowest 45% of atoms held. It has narrow (110) terraces, between close-packed steps. In rev-vdW-DF2's tests of this slab with Cl, CO and an adatom, a finer k-mesh than the energies' moved an energy of adsorption by up to 0.02 eV (0.9%), a wider cell (where the site was the same) by 0.010 eV (0.5%), and more held layers by 0.007 eV (0.4%), where the percentages are of those energies' mean size.", "method": "Plane-wave PAW DFT in our DFT code. rev-vdW-DF2 made the structures and vibrations, from starts that learned potentials proposed, and r²SCAN+rVV10, optB88-vdW and RPBE are single points on those structures. optB88-vdW is close kin to rev-vdW-DF2, so their agreement shows little, and RPBE has no dispersion, so it binds large fragments too weakly. A star marks what is adsorbed. Each fragment is alone in its cell on a clean face, where a film that grows is crowded and rough. Energies are electronic, with no zero-point energy unless they say so. The slab is Mo99, with its lowest 45 atoms held, in a cell of 1.67 nm² by 27.5 Å, with a dipole correction. Its k-mesh is 2×2 shifted for structures and 2×2 shifted for energies, which are extrapolated from a Gaussian smearing of 0.2 eV. Each energy had a search for lower electronic states. rev-vdW-DF2's also tested for a magnet, and the other methods have spin only where it found one. Wavenumbers are with the slab held still, so by the reduced mass the stretch of a bond to one of its atoms is too low, by up to about half where that atom is much the lighter. Reactants and products are each at their lowest found, and apart, from runs that aren't among those timed here. Atoms count as bonded within 1.22 times the sum of their covalent radii plus 0.1 Å, and hollows of different stacking aren't told apart.", "search": "The learned potential PET-MAD began 18 scans and 40 guesses with the bonds half made, and refined the lowest, which it also tried at 24 other places. Another learned potential climbed from 32 copies of the lowest tops. DFT tried 3 of the lowest paths, and a lower one may exist. Moves between sites and conformers are taken to be faster than the step. One calculator jumped between all these structures, which is the likely cause of any warning on its trajectory's energy.", "known_errors": ["Against 15 barriers of small molecules on Ru, Rh, Ir and NiAl, derived from measurements (three are those of functionals that match molecular beams, one of them RPBE), the mean absolute error was 0.41 eV (46% of the mean size) in rev-vdW-DF2, 0.50 (55%) in r²SCAN+rVV10, 0.35 (39%) in optB88-vdW and 0.16 (18%) in RPBE. On average rev-vdW-DF2 put the 7 from the gas 0.56 eV (77%) too low, the 5 splittings on the surface 0.29 eV (31%) too low and the 3 recombinations 0.28 eV (22%) too high. In rev-vdW-DF2, 29 differences between them of over 0.2 eV (0.87 on average) were 58% off, and 86% had the right sign. So rev-vdW-DF2 missed our pass mark (0.2 eV and 25%, with differences under 50% off and 85% right in sign). RPBE met it. Trends between faces are barely tested. No measured case had a halogen, a precursor or a large ligand, or was on Mo or a silicide.", "In all 26 whole reactions that were checked against tabulated enthalpies (of metal halides, carbonyls and RuO₄), all four methods put the way from the gaseous precursor to the film too far uphill, by a mean 1.6 to 1.9 eV a molecule (47% to 57% of the mean size). Their spread doesn't show this error, and how it's shared among the steps is unknown.", "A random 162 steps were searched again on PET-MAD alone, about three times as hard and from another seed. In rev-vdW-DF2 its top was over 0.1 eV lower (about 14% of a typical barrier) in 24, and that much higher in 11. Only 10 of the lower ones were converged saddles that lead to the products, and those were at most 0.5 eV lower.", "As a test of the program alone, VASP made r²SCAN+rVV10 single points on the same structures for 1099 steps of smaller fragments without spin. Its barriers differed from our DFT code's by a mean 0.004 eV (0.6% of their mean size), and by at most 0.03."], "outcome": "The top is a saddle that was converged on DFT's forces, with a negative curvature along its mode. DFT relaxations from its two sides gave the structures before and after it. Those could stop at 0.05 eV/Å, so either may be a shelf and no true minimum.", "top_above_the_reactants_eV": {"rev-vdW-DF2": 0.59, "r²SCAN+rVV10": 0.59, "optB88-vdW": 0.61, "RPBE": 0.49, "range": "0.12 eV, 21% of their mean size (0.02 eV without RPBE)"}, "reaction_energy_eV": {"rev-vdW-DF2": -1.21, "r²SCAN+rVV10": -1.34, "optB88-vdW": -1.14, "RPBE": -1.52, "range": "0.38 eV, 29% of their mean size (0.20 eV without RPBE)", "signs": "agree"}, "rates": {"about": "By transition-state theory, at kT/h over the highest in free energy of the top and the two sides, with no tunnelling, diffusion or count of equivalent paths. Where two fragments meet, a constant is per site, and is to be multiplied by both coverages. The adsorbate's atoms vibrate harmonically on a rigid slab, with imaginary modes and those under 50 cm⁻¹ raised to that, which understates the entropy of what is loosely bound.", "°C": [200, 300, 400], "forward": {"rev-vdW-DF2_zero_point_change_to_the_top_eV": -0.06, "rev-vdW-DF2_prefactor_over_the_top_at_300_°C_per_s": "2.6e+13", "log10_rate_constant_per_s": {"rev-vdW-DF2": [7.6, 8.7, 9.4], "r²SCAN+rVV10": [7.7, 8.7, 9.5], "optB88-vdW": [7.4, 8.5, 9.3], "RPBE": [8.7, 9.6, 10.2], "range": [1.3, 1.1, 0.9], "range_without_RPBE": [0.3, 0.2, 0.2]}}, "backward": {"rev-vdW-DF2_zero_point_change_to_the_top_eV": -0.06, "rev-vdW-DF2_prefactor_over_the_top_at_300_°C_per_s": "8.1e+12", "log10_rate_constant_per_s": {"rev-vdW-DF2": [-5.7, -2.4, -0.1], "r²SCAN+rVV10": [-7.1, -3.6, -1.1], "optB88-vdW": [-5.1, -2.0, 0.3], "RPBE": [-8.0, -4.3, -1.7], "range": [2.9, 2.3, 2.0], "range_without_RPBE": [2.0, 1.6, 1.4]}}}, "in_rev-vdW-DF2": {"apart": {"Mo((CH3)3CN)2(N(CH3)2)*": "Mo to 6 Mo; N to 1 Mo (×2); N to 2 Mo", "Mo((CH3)3CN)2*": "Mo to 6 Mo; N to 2 Mo (×2)", "N(CH3)2*": "N to 2 Mo"}, "along_the_path": {"before": {"eV_against_the_top_on_the_structures_mesh": -0.6, "parting_Mo1–N34_Å": 2.18, "bonded": "Mo to 6 Mo; N to 2 Mo; N to 1 Mo (×2)"}, "top": {"eV_against_the_top_on_the_structures_mesh": 0.0, "parting_Mo1–N34_Å": 3.05, "bonded": "Mo to 6 Mo; N to 2 Mo; N to 1 Mo (×2)"}, "after": {"eV_against_the_top_on_the_structures_mesh": -0.49, "parting_Mo1–N34_Å": 3.74, "bonded": "Mo to 6 Mo; N to 2 Mo (×2); N to 1 Mo"}}, "at_the_top": {"bonds_to_the_slab_Å": {"Mo1–Mo(s)": [2.58, 2.73, 2.75, 3.06, 3.1, 3.15], "N15–Mo(s)": [2.08, 2.17], "N29–Mo(s)": [2.02], "N34–Mo(s)": [2.15]}, "own_bonds_Å": {"C2–C6": 1.53, "C6–C7": 1.53, "C6–C11": 1.54, "Mo1–N15": 2.05, "C6–N15": 1.5, "C16–C20": 1.53, "C20–C21": 1.54, "C20–C25": 1.54, "Mo1–N29": 1.94, "C20–N29": 1.48, "C30–N34": 1.46, "N34–C35": 1.46}, "bader_charge_e": -1.56, "bader_charges_e": {"Mo1": 0.83, "C2": 0.02, "C6": 0.34, "C7": 0.01, "C11": -0.01, "N15": -1.25, "C16": 0.01, "C20": 0.36, "C21": 0.02, "C25": -0.01, "N29": -1.13, "C30": 0.31, "N34": -1.07, "C35": 0.28}, "work_function_eV": {"clean": 4.46, "with_it": 3.51}, "d_band_centre_of_the_bonded_atoms_when_clean_eV": -0.19, "largest_move_of_a_slab_atom_Å": 0.21, "wavenumbers_cm-1": "181i 50 62 65 67 71 91 99 110 132 138 160 164 178 189 210 215 219 225 234 238 240 258 271 273 285 298 322 348 355 376 377 396 477 482 491 503 507 551 583 759 771 873 890 894 895 897 898 914 925 948 975 1002 1004 1005 1007 1047 1081 1111 1136 1150 1168 1178 1187 1197 1202 1293 1332 1336 1340 1349 1355 1367 1368 1382 1384 1390 1408 1409 1411 1414 1416 1423 1430 1436 1438 1439 1446 1450 1455 2686 2694 2818 2834 2843 2871 2882 2893 2906 2921 2929 2940 2946 2952 2957 2984 2989 2990 2995 2996 3002 3016 3022 3040", "structure_Å": "Mo1 0.00 0.00 0.96; C2 -0.52 -2.01 3.80; H3 -0.65 -0.92 3.80; H4 -1.43 -2.46 3.38; H5 -0.41 -2.35 4.84; C6 0.71 -2.42 2.97; C7 2.01 -1.89 3.58; H8 2.15 -2.29 4.59; H9 2.87 -2.20 2.96; H10 2.02 -0.79 3.63; C11 0.79 -3.95 2.93; H12 -0.11 -4.39 2.46; H13 0.86 -4.36 3.95; H14 1.67 -4.29 2.36; N15 0.55 -1.88 1.58; C16 2.47 2.39 2.49; H17 2.94 2.83 3.38; H18 2.78 1.34 2.39; H19 2.87 2.94 1.60; C20 0.94 2.50 2.57; C21 0.45 1.77 3.83; H22 0.70 0.70 3.78; H23 -0.63 1.87 3.96; H24 0.95 2.18 4.73; C25 0.55 3.98 2.69; H26 0.85 4.39 3.67; H27 -0.53 4.13 2.56; H28 1.12 4.58 1.94; N29 0.36 1.86 1.37; C30 -2.92 1.84 2.45; H31 -3.93 2.34 2.54; H32 -2.18 2.61 2.17; H33 -2.68 1.50 3.48; N34 -2.91 0.73 1.51; C35 -3.63 -0.39 2.11; H36 -3.59 -1.27 1.44; H37 -4.69 -0.14 2.30; H38 -3.18 -0.68 3.08; Mo(s) -0.50 -0.75 -1.46; Mo(s) 1.88 0.60 -1.43; Mo(s) -2.48 0.85 -0.60; Mo(s) -0.10 2.29 -0.56; Mo(s) -0.37 -3.01 0.10; Mo(s) 2.07 -1.54 0.08"}}, "notes": ["Whatever has over nine atoms other than H is in a wider cell than the rest. Each energy is taken against its own cell's clean slab."], "run_times": ["a search for a fragment's poses with the learned potential PET-MAD (137 atoms): 1,221 s on 16 vCPUs (AMD EPYC).", "a search for a step's saddles with the learned potential PET-MAD (137 atoms): 1,248 s on 16 vCPUs (AMD EPYC).", "rev-vdW-DF2 search for a saddle and its ends in our DFT code, with the learned potential PET-MAD choosing the steps (137 atoms): 2,375 s on 16 vCPUs (AMD EPYC).", "rev-vdW-DF2 relaxation of a slab in our DFT code (99 atoms): 82 s on 16 vCPUs (AMD EPYC).", "rev-vdW-DF2 single point on a slab in our DFT code, with a search for lower electronic states, 3 runs (99 to 137 atoms): 55 to 1,468 s each on 16 vCPUs (AMD EPYC, Intel Xeon).", "r²SCAN+rVV10 single point on a slab in our DFT code, with a search for lower electronic states, 2 runs (99 to 137 atoms): 239 to 695 s each on 16 vCPUs (AMD EPYC, Intel Xeon).", "optB88-vdW single point on a slab in our DFT code, with a search for lower electronic states, 2 runs (99 to 137 atoms): 105 to 115 s each on 16 vCPUs (AMD EPYC, Intel Xeon).", "RPBE single point on a slab in our DFT code, with a search for lower electronic states, 2 runs (99 to 137 atoms): 40 to 61 s each on 16 vCPUs (AMD EPYC).", "searches for saddles and their ends with a learned potential, and not DFT (137 atoms): 22 s on one shared H100.", "rev-vdW-DF2 force constants of an adsorbate by finite differences in our DFT code, 7 runs (137 atoms): 1,064 to 2,649 s each on 16 vCPUs (AMD EPYC, Intel Xeon)."]}